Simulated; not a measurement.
{"material": "RuAl6", "space_group": "Cmcm (63)", "method": "Plane-wave PAW DFT in our DFT code, on a perfect, fully ordered crystal, which may really be disordered, or stable only at another pressure or temperature. The main method, r²SCAN, relaxed it at 0 K within its space group, and searched its primitive cell for a lower electronic or magnetic state. Its Fermi surface is in r²SCAN, PBEsol, LAK (the meta-GGA of Lebeda, Aschebrock and Kümmel), HSE06 and r²SCAN with spin–orbit coupling, all from that structure and any moments, with no further search. Spin–orbit coupling is left out unless it's named. The interpolated bands were cut into sheets at a row of energies, for a thermal mean at 295 K, and Chambers's formula was summed over the electrons' semiclassical orbits on them, without magnetic breakdown. Except in any section on phonons, the scattering isn't calculated. Every state is assumed to have either the same mean free path λ or the same relaxation time, whose size then cancels from the weak-field Hall coefficient. In r²SCAN with spin–orbit coupling the sheets are the program's coarser ones, since the run with the usual ones failed. The Hall tensors for assumed scattering in r²SCAN with spin–orbit coupling, at 295 K, and any bands' parts of them, come instead from further runs, in which our own code summed the weak-field limit of Chambers's formula over the sheets' triangles, with no orbits. Those sheets were cut at the usual accuracy, though in r²SCAN with spin–orbit coupling without the program's optional refinement.", "definitions": "The Hall tensor R is that of E = (R B) × J, and is negative for electrons. Its mean is a third of its trace. The Hall density is 1/|eR|, from that mean, and counts the carriers only for a single round pocket. ρλ is the resistivity times an equal path, and its mean is that of the mean conductivity. The Hall mobility is the size of the mean R over the mean resistivity, so in an anisotropic metal it mixes directions. It's left out where the anisotropy is extreme, or puts it above the mobility for every choice of axes. The ballistic conductance is per area of the named plane. x lies along a, y in the plane of a and b, and z at right angles to both.", "tests": "Our tests, as shares of a Hall tensor's largest component (or of 0.5e-10 m³/C, if that is more), for assumed scattering: in the main method, finer meshes and sheets moved about 4,000 metals' tensors at 0 K by a median 0.3%, about one in 100 by over 10%, and the worst by 56%. Our own sum over the triangles stands in for the orbits where the usual sheets failed, where ρλ differs over tenfold between directions, or where the tensors at 0 and 295 K lie very far apart. In PBEsol, VASP with BoltzTraP2 repeated 131 cells of up to 8 atoms within a median 2.5% for equal paths and 5% for equal times, though a tenth were over about 20% off, and the worst 73%. The finer settings moved the mean transverse magnetoresistance at 100 T nm by a median 0.3% of itself and up to 20%, where it's over 0.001%. HSE06's k-mesh is twice as coarse as the others', and neither it nor the phonons' meshes were tested.", "lab_check": "Our Hall coefficients missed their lab check, which was fixed beforehand for equal paths. In 15 nonmagnetic compounds at room temperature, two of them silicides and none an aluminide, the main method's differed from the measured ones by a median 59%, with one sign wrong, and 5 of 14 elements' signs were wrong too. For equal times the compounds' differed by 57%, with no sign wrong. With the phonons' own scattering they differed by 39%, with no sign wrong, in the 14 that gave a value. Most of the measurements are of films or were read off figures, and three doubtful ones were left out. Other studies of three of our worst misses, which we looked for only afterwards, differ from those used by up to tenfold and lie nearer to ours, so these figures may overstate our errors up to twofold.", "series": ["The Al–Ru system: Hall coefficients", "Crystals in Cmcm with 4+4+4 Al and 2 X in the primitive cell: Hall coefficients"], "doubts": ["Some of these results are doubtful; see the notes after them."], "with_the_phonons'_scattering": "Its phonons weren't calculated, so its stability is unchecked too.", "Hall_coefficient_at_295_K_for_assumed_scattering_1e-10_m3_C": {"r²SCAN": {"equal_mean_free_paths": {"field along a": -0.992, "field along b": -2.5, "field along c": 12.1, "mean": 2.85}, "equal_relaxation_times": {"field along a": 0.678, "field along b": 8.86, "field along c": 20.8, "mean": 10.1}}, "PBEsol": {"equal_mean_free_paths": {"field along a": -1.01, "field along b": -0.592, "field along c": 9.5, "mean": 2.63}, "equal_relaxation_times": {"field along a": 0.331, "field along b": 9.82, "field along c": 18.9, "mean": 9.68}}, "LAK": {"equal_mean_free_paths": {"field along a": -1.14, "field along b": -3.78, "field along c": 12.9, "mean": 2.65}, "equal_relaxation_times": {"field along a": 0.637, "field along b": 8.42, "field along c": 22.0, "mean": 10.3}}, "HSE06": {"equal_mean_free_paths": {"field along a": -1.23, "field along b": -3.78, "field along c": 12.3, "mean": 2.42}, "equal_relaxation_times": {"field along a": 0.53, "field along b": 8.53, "field along c": 21.8, "mean": 10.3}}, "r²SCAN with spin–orbit coupling": {"equal_mean_free_paths": {"field along a": -1.16, "field along b": -3.02, "field along c": 12.4, "mean": 2.73}, "equal_relaxation_times": {"field along a": 0.688, "field along b": 9.75, "field along c": 21.3, "mean": 10.6}}}, "its_mean_for_equal_paths": {"sign": "All 5 methods with a value have it positive, though they share that assumption.", "range_across_methods_1e-10_m3_C": 0.43, "as_percent_of_their_mean_size": 16.0}, "from_that_mean": {"r²SCAN": {"sign": "as of holes", "Hall_density_1e22_per_cm3": 2.19, "Hall_density_per_atom": 0.339, "Hall_mobility_for_each_nm_of_path_cm2_V_s": 1.15}, "PBEsol": {"sign": "as of holes", "Hall_density_1e22_per_cm3": 2.37, "Hall_density_per_atom": 0.368, "Hall_mobility_for_each_nm_of_path_cm2_V_s": 1.09}, "LAK": {"sign": "as of holes", "Hall_density_1e22_per_cm3": 2.36, "Hall_density_per_atom": 0.366, "Hall_mobility_for_each_nm_of_path_cm2_V_s": 1.05}, "HSE06": {"sign": "as of holes", "Hall_density_1e22_per_cm3": 2.58, "Hall_density_per_atom": 0.4, "Hall_mobility_for_each_nm_of_path_cm2_V_s": 0.967}, "r²SCAN with spin–orbit coupling": {"sign": "as of holes", "Hall_density_1e22_per_cm3": 2.29, "Hall_density_per_atom": 0.355, "Hall_mobility_for_each_nm_of_path_cm2_V_s": 1.09}}, "by_band_in_r²SCAN_for_equal_paths": {"about": "The bands near the Fermi level, upwards in energy, but for those with next to no part. Two that a screw axis sticks together on a face of the zone count as one.", "bands": [{"percent_of_the_conductivity": 52.8, "part_of_the_mean_Hall_coefficient_1e-10_m3_C": 14.6}, {"percent_of_the_conductivity": 47.2, "part_of_the_mean_Hall_coefficient_1e-10_m3_C": -11.7}]}, "magnetoresistance": {"about": "The rise of the resistivity in a field, in % and to no finer than 0.001, for equal paths. It depends only on the field times the path. A mean is over fields and currents along x, y and z. These values have no lab check.", "transverse_mean": {"r²SCAN": {"100 T nm": 3.7, "1000 T nm": 110.0}, "PBEsol": {"100 T nm": 3.9, "1000 T nm": 110.0}, "LAK": {"100 T nm": 3.7, "1000 T nm": 110.0}, "HSE06": {"100 T nm": 3.6, "1000 T nm": 110.0}, "r²SCAN with spin–orbit coupling": {"100 T nm": 4.1, "1000 T nm": 110.0}}, "longitudinal_mean": {"r²SCAN": {"100 T nm": 1.9, "1000 T nm": 22.0}, "PBEsol": {"100 T nm": 2.0, "1000 T nm": 21.0}, "LAK": {"100 T nm": 2.0, "1000 T nm": 23.0}, "HSE06": {"100 T nm": 2.0, "1000 T nm": 23.0}, "r²SCAN with spin–orbit coupling": {"100 T nm": 1.8, "1000 T nm": 21.0}}, "in_r²SCAN_at_100_T_nm": {"field along x": {"current along x": 3.6, "current along y": 4.4, "current along z": 5.0}, "field along y": {"current along x": 5.2, "current along y": 1.0, "current along z": 2.0}, "field along z": {"current along x": 4.2, "current along y": 1.7, "current along z": 1.1}}}, "Fermi_surface": {"r²SCAN": {"rho_lambda_1e-16_ohm_m2": {"along a": 66.0, "along b": 17.0, "along c": 21.3, "mean": 24.8}, "mean_speed_1e5_m_s": 5.69, "ballistic_conductance_1e15_S_m2": {"(001)": 0.321, "(100)": 0.161, "(010)": 0.376, "(110)": 0.306, "(101)": 0.253, "(011)": 0.37, "(111)": 0.317}}, "PBEsol": {"rho_lambda_1e-16_ohm_m2": {"along a": 62.9, "along b": 16.7, "along c": 20.9, "mean": 24.2}, "mean_speed_1e5_m_s": 5.44, "ballistic_conductance_1e15_S_m2": {"(001)": 0.328, "(100)": 0.168, "(010)": 0.384, "(110)": 0.313, "(101)": 0.26, "(011)": 0.378, "(111)": 0.324}}, "LAK": {"rho_lambda_1e-16_ohm_m2": {"along a": 69.4, "along b": 17.0, "along c": 21.9, "mean": 25.3}, "mean_speed_1e5_m_s": 5.87, "ballistic_conductance_1e15_S_m2": {"(001)": 0.312, "(100)": 0.155, "(010)": 0.373, "(110)": 0.302, "(101)": 0.246, "(011)": 0.365, "(111)": 0.312}}, "HSE06": {"rho_lambda_1e-16_ohm_m2": {"along a": 72.1, "along b": 16.6, "along c": 21.9, "mean": 25.0}, "mean_speed_1e5_m_s": 6.49, "ballistic_conductance_1e15_S_m2": {"(001)": 0.312, "(100)": 0.151, "(010)": 0.38, "(110)": 0.307, "(101)": 0.246, "(011)": 0.37, "(111)": 0.316}}, "r²SCAN with spin–orbit coupling": {"rho_lambda_1e-16_ohm_m2": {"along a": 66.3, "along b": 17.0, "along c": 21.6, "mean": 25.0}, "mean_speed_1e5_m_s": 5.63, "ballistic_conductance_1e15_S_m2": {"(001)": 0.316, "(100)": 0.161, "(010)": 0.374, "(110)": 0.305, "(101)": 0.25, "(011)": 0.368, "(111)": 0.315}}}, "at_0_K": {"Hall_coefficient_1e-10_m3_C": {"r²SCAN": {"equal_mean_free_paths": {"field along a": -2.23, "field along b": -3.95, "field along c": 11.1, "mean": 1.65}, "equal_relaxation_times": {"field along a": 0.499, "field along b": 8.44, "field along c": 21.1, "mean": 10.0}}}, "largest_change_of_a_component_with_finer_meshes_and_sheets_in_r²SCAN": {"equal_mean_free_paths": {"1e-10_m3_C": 0.058, "percent_of_the_largest_component": 0.5}, "equal_relaxation_times": {"1e-10_m3_C": 0.009, "percent_of_the_largest_component": 0.0}}}, "copper_calculated_likewise": {"Hall_coefficient_at_295_K_1e-10_m3_C": {"with_the_phonons'_scattering": {"r²SCAN": -0.399, "PBEsol": -0.389, "RPBE": -0.477}, "equal_mean_free_paths": {"r²SCAN": -0.357, "PBEsol": -0.358, "LAK": -0.35, "HSE06": -0.375}, "equal_relaxation_times": {"r²SCAN": -0.452, "PBEsol": -0.453, "LAK": -0.444, "HSE06": -0.472}}, "transverse_magnetoresistance_at_100_T_nm_percent": {"r²SCAN": 0.027, "PBEsol": 0.027, "LAK": 0.027, "HSE06": 0.028}}, "structure_in_r²SCAN": {"conventional_cell": {"lengths_A": [7.4656, 6.5168, 8.9351], "angles_deg": [90.0, 90.0, 90.0]}, "primitive_vectors_A": [[3.7328, -3.2584, 0.0], [3.7328, 3.2584, 0.0], [0.0, 0.0, 8.9351]], "fractional_sites": [["Ru", 0.9645, 0.0355, 0.25], ["Ru", 0.0355, 0.9645, 0.75], ["Al", 0.1805, 0.1805, 0.0], ["Al", 0.8195, 0.8195, 0.5], ["Al", 0.8195, 0.8195, 0.0], ["Al", 0.1805, 0.1805, 0.5], ["Al", 0.6423, 0.3577, 0.0987], ["Al", 0.3577, 0.6423, 0.5987], ["Al", 0.6423, 0.3577, 0.4013], ["Al", 0.3577, 0.6423, 0.9013], ["Al", 0.4791, 0.8818, 0.25], ["Al", 0.5209, 0.1182, 0.75], ["Al", 0.1182, 0.5209, 0.25], ["Al", 0.8818, 0.4791, 0.75]]}, "notes_on_the_results": {"doubts": ["For a field along at least one axis, the Hall coefficient's sign depends on the scattering.", "In r²SCAN its bands' parts of the mean Hall coefficient for equal paths nearly cancel, so unequal scattering could change even its sign.", "In r²SCAN its ρλ differs 3.9-fold between directions, so a polycrystal's Hall coefficient can lie far from this mean."]}, "run_times": ["r²SCAN relaxation of the crystal, with a search for lower electronic states, in our DFT code (14 atoms): 89 s on 32 vCPUs (AMD EPYC).", "r²SCAN Fermi sheets at 295 K, with their orbits in a magnetic field, in our DFT code (14 atoms): 184 s on 16 vCPUs (AMD EPYC).", "r²SCAN Fermi sheets at 0 K, with their orbits in a magnetic field, in our DFT code, 2 runs (14 atoms): 44 to 59 s each on 16 vCPUs (AMD EPYC, AMD EPYC 9755).", "PBEsol Fermi sheets at 295 K, with their orbits in a magnetic field, in our DFT code (14 atoms): 201 s on 16 vCPUs (AMD EPYC).", "LAK Fermi sheets at 295 K, with their orbits in a magnetic field, in our DFT code (14 atoms): 182 s on 16 vCPUs (AMD EPYC).", "HSE06 Fermi sheets at 295 K, with their orbits in a magnetic field, in our DFT code (14 atoms): 268 s on 16 vCPUs (Intel Xeon).", "r²SCAN with spin–orbit coupling Fermi sheets at 295 K, with their orbits in a magnetic field, in our DFT code, in which at least one calculation stopped for want of memory: 244 s on 16 vCPUs (Intel Xeon).", "r²SCAN with spin–orbit coupling Fermi sheets at 295 K, with their orbits in a magnetic field, in our DFT code (14 atoms): 95 s on 16 vCPUs (AMD EPYC 9755).", "r²SCAN with spin–orbit coupling Fermi sheets at 295 K, for the sum over their triangles, in our DFT code (14 atoms): 81 s on 16 vCPUs (AMD EPYC)."]}